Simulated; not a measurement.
{"formula": "PtIn3", "space_group": "Cmcm", "property": "relaxed structure and formation energy", "method": {"name": "r²SCAN", "program": "our DFT code", "known_error": "On alloys and other crystals with few anions or none in our tests, it missed measured formation enthalpies by 0.05 eV per atom and volumes by 1.5% on average. Its competing phases and elements may have used any of our builds. Put on one zero, their energies agreed within 0.13 meV per atom in nine of ten, but about one magnetic run in fifty ended in another state."}, "notes": ["The values with spin–orbit coupling rest on a further run, with no atom moved. All the others leave it out. In our tests on six compounds, our DFT code and VASP differed by 0.01 eV per atom on average in the coupling's effect on the formation energy.", "The hull is built from a list of measured and predicted phases of these elements, in the same method. Most of those were relaxed by a learned potential and then loosely by DFT, which in a few left the potential's cell as it was.", "In our tests the cohesive energies of 22 transition metals missed by 0.4 eV per atom on average, and a compound carries its elements' errors in proportion.", "The states at the Fermi level are averaged over about 0.1 eV.", "A label such as In1 counts that element's sites, in the structure's order.", "The formation energy is relative to fcc Pt and tetragonal In.", "Our list of phases has no other structure of this formula, so none was compared."], "values": {"formation_energy_eV_per_atom": -0.41, "energy_above_hull_meV_per_atom": 51, "cohesive_energy_eV_per_atom": 3.63, "band_gap_eV": 0.0, "states_at_fermi_level_per_eV_per_atom": 0.24, "unenhanced_sommerfeld_coefficient_mJ_per_K2_per_mol_of_atoms": 0.57, "density_g_per_cm3": 10.39, "volume_Å3_per_atom": 21.56, "magnetic_order": "none", "formation_energy_with_spin_orbit_eV_per_atom": -0.395, "band_gap_with_spin_orbit_eV": 0.0, "states_at_fermi_level_with_spin_orbit_per_eV_per_atom": 0.24, "dimensions_of_bonding": 3, "is_polar": false, "nearest_neighbours_Å": {"Pt–In": 2.8}, "neighbours": {"Pt": "9 In at 2.80 to 2.91 Å [tricapped trigonal prism]", "In1": "3 Pt (1 at 2.80 and 2 at 2.90 Å) and 10 In (2 at 3.34, 4 at 3.36 and 4 at 3.38 Å)", "In2": "3 Pt (2 at 2.81 and 1 at 2.91 Å) and 8 In at 2.86 to 3.38 Å"}, "lowest_mixture_of_other_formulas": [{"formula": "PtIn4", "space_group": "R-3m", "share_of_atoms": 0.625, "formation_energy_eV_per_atom": -0.373, "structure_is_from": "our own calculations"}, {"formula": "PtIn2", "space_group": "Fm-3m", "share_of_atoms": 0.375, "formation_energy_eV_per_atom": -0.608, "structure_is_from": "the Materials Project"}], "energy_above_that_mixture_meV_per_atom": 51}, "structure": {"cell": {"a": 4.077, "b": 9.732, "c": 8.695}, "sites": [["Pt", "4c", 0, 0.2196, 0.25], ["In", "4c", 0, 0.9316, 0.25], ["In", "8f", 0, 0.359, 0.5465]], "relaxed_in": "r²SCAN", "before_relaxation": {"source": "a calculated one from the Alexandria database", "space_group": "P2_1/m", "cell": {"a": 4.01, "b": 8.851, "c": 5.355, "beta": 110.73}, "sites": [["Pt", "2e", 0.2216, 0.25, 0.4468], ["In", "2e", 0.9295, 0.25, 0.8693], ["In", "4f", 0.3578, 0.5462, 0.7216]]}}, "notes_on_the_results": {"notes": ["DFT reaches this structure both by itself and after a learned potential has taken the relaxation's first steps. No distortion of lower symmetry was looked for, except any that an order of spins or orbitals brings, so the crystal may be unstable against one.", "The crystal's relaxation began in space group P2_1/m with 8 atoms in the primitive cell, and ended within 0.03 Å of the higher symmetry of space group Cmcm.", "The relaxed crystal is itself among the listed phases, one from Alexandria.", "No moments survive from a start with parallel spins."]}, "run_times": {"relaxation_and_ground_state": ["The learned potential PET-MAD, first guess at the structure, which DFT may not use (8 atoms): 11 s on 4 vCPUs (Intel Xeon).", "Our DFT code, r²SCAN single point, 4 runs (8 atoms): from 5 s (60 k-points, spin-polarised) to 22 s (210 k-points, spin-polarised, light settings) on 4 vCPUs, summing to 55 s.", "Our DFT code, r²SCAN relaxation (8 atoms, 210 k-points, 9 steps): 30 s on 16 vCPUs (Intel Xeon).", "Our DFT code, r²SCAN relaxation (8 atoms, 105 k-points, 5 steps): 10 s on 4 vCPUs (Intel Xeon 6975P-C).", "Our DFT code, r²SCAN relaxation (8 atoms, 520 k-points, 6 steps): 4 s on one H100 GPU.", "Our DFT code, r²SCAN single point with band energies (8 atoms, 264 k-points, bands at 390 k-points): 9 s on 16 vCPUs (AMD EPYC).", "Our DFT code, r²SCAN single point with density of states (8 atoms, 108 k-points, 864-point k-mesh for the density of states): 16 s on 4 vCPUs (AMD EPYC 9R45).", "Our DFT code, r²SCAN+SOC single point with density of states (8 atoms, 108 k-points, 864-point k-mesh for the density of states): 3 s on one H100 GPU.", "Together these used 17 vCPU-minutes and 7 s of an H100."]}}